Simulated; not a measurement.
{"formula": "In5S7", "space_group": "C2/m", "property": "Bader charges", "method": {"name": "r²SCAN, with Bader's analysis of the density", "program": "our DFT code", "known_error": "In our tests on over 100 crystals, our DFT code's and VASP's mean charges of an element differed by 0.01 e in the median, and by about 0.3 e at most, in perchlorates, where our DFT code's match a calculation with all the electrons."}, "notes": ["Sites are numbered by element in the order of the structure's list, and are given only where an element's atoms differ by 0.05 e or more.", "A Bader charge is not an oxidation state: in a salt it's usually smaller, and in an alloy it also counts how the atoms share the space.", "Our own script averages the atoms' charges, and gives any maximum of the density on a bond between two like atoms of a non-metal or metalloid to those atoms.", "Electrons between the atoms, as in an electride, count as an atom's unless the density has a maximum there."], "structure": {"cell": {"a": 12.729, "b": 3.791, "c": 11.474, "beta": 97.62}, "sites": [["In", "2a", 0, 0, 0], ["In", "4i", 0.3013, 0, 0.1511], ["In", "4i", 0.375, 0, 0.5621], ["S", "2c", 0, 0, 0.5], ["S", "4i", 0.0629, 0, 0.8041], ["S", "4i", 0.2409, 0, 0.3604], ["S", "4i", 0.3467, 0, 0.93]], "relaxed_in": "r²SCAN", "starting_structure": "a calculated one from the Alexandria database"}, "values": {"mean_charges_e": {"In": 1.35, "S": -0.96}, "charges_of_unlike_sites_e": {"In1": 1.38, "In2": 1.43, "In3": 1.25, "S1": -0.94, "S2": -0.88, "S3": -0.96, "S4": -1.06}, "mean_basin_volumes_Å3": {"In": 16.9, "S": 27.1}}, "ground_state": {"method": "r²SCAN", "program": "our DFT code", "energy_above_hull_meV_per_atom": 84, "magnetic_order": "none"}, "run_times": {"this_property": ["Our DFT code, r²SCAN single point with Bader charges (12 atoms, 400 k-points): 15 s on 16 vCPUs (AMD EPYC)."]}}